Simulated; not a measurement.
{"formula": "Rb2U2O7", "space_group": "P2_1/c", "property": "elastic stiffness", "method": {"name": "r²SCAN, from the stresses under strains of about 1% with the atoms relaxed, at 0 K", "program": "dft", "known_error": "In our tests of r²SCAN on semiconductors and insulators without moments, the bulk modulus was typically 6% from the measured one (167 crystals), and the shear modulus 4%, mostly too high (57)."}, "notes": ["The constants are the independent ones, in Voigt's notation, with x along a and y in the plane of a and b.", "The first three moduli are a polycrystal's, as Hill's means of Reuss's and Voigt's bounds, and they give the sound speeds and the Debye temperature. The hydrostatic bulk modulus is a single crystal's, in the limit of zero pressure. The minimum conductivity is Cahill's estimate of what vibrations alone would carry in the same solid fully disordered, at high temperature, and isn't the crystal's.", "An elastically stable crystal can still have unstable vibrations.", "The values leave out spin–orbit coupling.", "The remaining notes are on the crystal's structure and ground state.", "A real form can lie above another if it is made at high pressure or temperature. DFT can also misrank two forms, as r²SCAN puts rutile above anatase, and hcp Co above bcc.", "Where empty 5f levels set the gap, that in r²SCAN can be far narrower than a hybrid functional's, and we haven't tested it against measurement.", "With spin–orbit coupling a gap in r²SCAN is usually too narrow, so it needn't be nearer the real one than the gap without."], "values": {"bulk_modulus_GPa": 64.5, "shear_modulus_GPa": 34.6, "young_modulus_GPa": 88.1, "poisson_ratio": 0.27, "elastically_stable": true, "elastic_constants_GPa": {"C11": 82.7, "C12": 40.0, "C13": 30.2, "C22": 125, "C23": 56.2, "C33": 171, "C44": 29.7, "C55": 33.2, "C66": 39.6, "C15": -5.2, "C25": -22.7, "C35": -14.6, "C46": -11.5}, "density_g_per_cm3": 6.41, "hydrostatic_bulk_modulus_GPa": 58.8, "bulk_modulus_bounds_GPa": [58.8, 70.1], "shear_modulus_bounds_GPa": [31.9, 37.3], "universal_anisotropy_index": 1.0, "bulk_over_shear_modulus": 1.86, "young_moduli_along_x_y_z_GPa": [68.6, 85.4, 143], "linear_compressibilities_along_x_y_z_per_TPa": [8.98, 4.81, 3.21], "longitudinal_sound_speed_km_per_s": 4.15, "transverse_sound_speed_km_per_s": 2.32, "mean_sound_speed_km_per_s": 2.59, "debye_temperature_K": 295, "minimum_lattice_thermal_conductivity_W_per_m_K": 0.72}, "structure": {"cell": {"a": 7.382, "b": 8.045, "c": 6.99, "beta": 108.72}, "sites": [["Rb", "4e", 0.4932, 0.1195, 0.2268], ["U", "4e", 0.0067, 0.6217, 0.7776], ["O", "2a", 0, 0, 0], ["O", "4e", 0.0153, 0.6387, 0.1092], ["O", "4e", 0.2587, 0.1371, 0.8087], ["O", "4e", 0.2729, 0.6193, 0.8665]], "relaxed_in": "r²SCAN", "starting_structure": "a measured one from the Crystallography Open Database"}, "ground_state": {"method": "r²SCAN", "program": "dft", "energy_above_hull_meV_per_atom": 12, "magnetic_order": "none"}, "notes_on_the_results": {"notes": ["The remaining notes are on the crystal's structure and ground state.", "The crystal lies 12 meV per atom above another structure of this formula, one built by analogy with a form of Ba₂U₂O₇, in space group Imma."]}, "run_times": {"this_property": ["r²SCAN relaxation in a fixed cell for the elastic constants, 9 runs (22 atoms, 48 k-points): from 14 s (4 steps) to 28 s (5 steps) on 16 vCPUs (AMD EPYC), summing to 3.0 min."]}}